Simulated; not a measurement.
{"formula": "CaMnIn2Cl6", "space_group": "R-3", "property": "effective masses", "method": {"name": "r²SCAN+U+rVV10 without spin–orbit coupling or phonons, as the bare bands' conductivity masses, averaged over each edge's carriers at 300 K", "program": "The DFT code and BoltzTraP2 26.3.1", "known_error": "We have no test on magnets, whose masses depend strongly on the functional and the U."}, "notes": ["A carrier's mass is the harmonic mean over directions.", "The distance to the next band is the least at one k-point, among the states within 0.1 eV of the edge.", "Spin–orbit coupling on its heavy atoms can change the masses markedly.", "The moments are held in their order, which a real crystal may have lost at 300 K. Another order, even of nearly the same energy, can halve or double a heavy mass.", "These masses can depend strongly on the U, and with the same U two codes differed by a quarter in one of our tests. Real carriers in such a crystal may hop as small polarons, which are left out.", "The remaining notes are on the crystal's structure and ground state.", "In our tests on five chlorides and bromides, the gap in r²SCAN with a U was up to 1.5 eV too narrow.", "r²SCAN+U+rVV10 can choose the wrong magnetic order, or give one to a crystal that really has none."], "structure": {"cell": {"a": 7.342, "c": 17.243}, "sites": [["Ca", "3a", 0, 0, 0], ["Mn", "3b", 0, 0, 0.5], ["In", "6c", 0, 0, 0.2646], ["Cl", "18f", 0.0186, 0.4412, 0.2508]], "relaxed_in": "r²SCAN+U+rVV10 (U = 1.7 eV on Mn)", "starting_structure": "a calculated one from the Alexandria database"}, "values": {"electron_mass_mₑ": 0.73, "electron_masses_by_direction_mₑ": {"in the ab plane": 1.0, "along c": 0.47}, "electron_density_of_states_mass_mₑ": 1.2, "effective_density_of_conduction_states_at_300_K_per_cm3": 3.4e+19, "distance_to_the_next_conduction_band_of_its_spin_eV": 0.19, "hole_mass_mₑ": 2.1, "hole_masses_by_direction_mₑ": {"in the ab plane": 3.6, "along c": 1.2}, "hole_density_of_states_mass_mₑ": 7.1, "effective_density_of_valence_states_at_300_K_per_cm3": 4.8e+20, "distance_to_the_next_valence_band_of_its_spin_eV": 0.0}, "ground_state": {"method": "r²SCAN+U+rVV10", "program": "dft", "energy_above_hull_meV_per_atom": 27, "magnetic_order": "antiferromagnetic"}, "notes_on_the_results": {"notes": ["The magnetic cell is twice as large as the crystal's primitive cell. That folds the bands, so the next band can be the same one, brought from another wavevector.", "The remaining notes are on the crystal's structure and ground state.", "The spins lie 7.1 Å or more apart and hardly couple, so they would be paramagnetic at all but the lowest temperatures."]}, "run_times": {"this_property": ["r²SCAN+U+rVV10 single point with band energies, 7 runs (20 atoms, 81 k-points, spin-polarised): from 22 s (bands at 1 k-point) to 4.5 min (bands at 263 k-points) on 16 vCPUs (Intel Xeon), summing to 12 min.", "BoltzTraP2, band interpolation and Boltzmann transport (20 atoms, 14 bands, 459 irreducible k-points): 13 s on 4 vCPUs (AMD EPYC).", "Together these used 3.3 vCPU-hours."]}}